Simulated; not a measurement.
{"formula": "Ag2Al3", "space_group": "P1", "property": "relaxed structure and formation energy", "method": {"name": "r²SCAN", "program": "dft", "known_error": "On alloys and other crystals with few anions or none in our tests, it missed measured formation enthalpies by 0.05 eV per atom and volumes by 1.5% on average. Its competing phases and elements may have used any of our builds. Put on one zero, their energies agreed within 0.13 meV per atom in nine of ten, but about one magnetic run in fifty ended in another state."}, "notes": ["A learned potential took the relaxation's first steps, and DFT finished it. No distortion of lower symmetry was looked for, except any that an order of spins or orbitals brings, so the crystal may be unstable against one.", "The hull is built from a list of measured and predicted phases of these elements, in the same method. Most of those were relaxed by a learned potential and then loosely by DFT, which in a few left the potential's cell as it was.", "In our tests the cohesive energies of 22 transition metals missed by 0.4 eV per atom on average, and a compound carries its elements' errors in proportion.", "The states at the Fermi level are averaged over about 0.1 eV.", "A label such as Ag1 counts that element's sites, in the structure's order.", "The formation energy is relative to fcc Ag and fcc Al."], "values": {"formation_energy_eV_per_atom": 0.013, "energy_above_hull_meV_per_atom": 48, "cohesive_energy_eV_per_atom": 3.29, "band_gap_eV": 0.0, "states_at_fermi_level_per_eV_per_atom": 0.32, "unenhanced_sommerfeld_coefficient_mJ_per_K2_per_mol_of_atoms": 0.76, "density_g_per_cm3": 6.0, "volume_Å3_per_atom": 16.41, "magnetic_order": "none", "dimensions_of_bonding": 3, "is_polar": true, "nearest_neighbours_Å": {"Ag–Al": 2.79, "Al–Al": 2.83}, "neighbours": {"Ag1": "6 Al at 2.81 to 2.92 Å and 6 Ag (2 at 2.86, 2 at 2.89 and 2 at 2.92 Å) [cuboctahedron]", "Ag2": "9 Al at 2.79 to 2.89 Å and 3 Ag (2 at 2.86 and 1 at 3.02 Å) [cuboctahedron]", "Ag3": "8 Al at 2.82 to 2.92 Å and 4 Ag (2 at 2.87 and 2 at 2.89 Å) [cuboctahedron]", "Ag4": "7 Al at 2.79 to 2.88 Å and 5 Ag (2 at 2.87, 2 at 2.92 and 1 at 3.02 Å) [cuboctahedron]", "Al1": "4 Ag (2 at 2.81, 1 at 2.82 and 1 at 2.83 Å) and 8 Al at 2.83 to 2.87 Å [cuboctahedron]", "Al2": "5 Ag at 2.79 to 2.83 Å and 7 Al (2 at 2.85, 3 at 2.86 and 2 at 2.87 Å) [cuboctahedron]", "Al3": "4 Al (3 at 2.85 and 1 at 2.86 Å) and 8 Ag (4 at 2.87, 3 at 2.88 and 1 at 2.89 Å) [cuboctahedron]", "Al4 and Al6": "5 Ag at 2.81 to 2.92 Å and 7 Al at 2.83 to 2.87 Å [cuboctahedron]", "Al5": "3 Ag (2 at 2.79 and 1 at 2.81 Å) and 9 Al at 2.83 to 2.87 Å [cuboctahedron]"}, "lowest_mixture_of_other_formulas": [{"formula": "AgAl", "space_group": "Pmmn", "share_of_atoms": 0.8, "formation_energy_eV_per_atom": -0.043, "structure_is_from": "Alexandria"}, {"formula": "Al", "share_of_atoms": 0.2}], "energy_above_that_mixture_meV_per_atom": 48}, "structure": {"cell": {"a": 4.903, "b": 4.926, "c": 7.57, "alpha": 84.26, "beta": 71.27, "gamma": 71.39}, "sites": [["Ag", "1a", 0, 0, 0], ["Ag", "1a", 0.1021, 0.4996, 0.7969], ["Ag", "1a", 0.3936, 0.0003, 0.2133], ["Ag", "1a", 0.8907, 0.5001, 0.2187], ["Al", "1a", 0.1964, -0.0001, 0.6076], ["Al", "1a", 0.2976, 0.5, 0.4051], ["Al", "1a", 0.4963, 0.5001, 0.0078], ["Al", "1a", 0.5977, -0.0003, 0.8058], ["Al", "1a", 0.6949, 0.5, 0.6105], ["Al", "1a", 0.7964, 1.0003, 0.4076]], "relaxed_in": "r²SCAN", "before_relaxation": {"source": "a calculated one from the Alexandria database", "space_group": "P1", "cell": {"a": 4.971, "b": 5.035, "c": 7.482, "alpha": 86.01, "beta": 72.28, "gamma": 71.93}, "sites": [["Ag", "1a", 0, 0, 0], ["Ag", "1a", 0.1044, 0.4964, 0.7966], ["Ag", "1a", 0.3957, 0.0047, 0.2154], ["Ag", "1a", 0.8872, 0.5011, 0.2205], ["Al", "1a", 0.1975, 0.0012, 0.6081], ["Al", "1a", 0.293, 0.5016, 0.4089], ["Al", "1a", 0.4955, 0.5055, 0.0073], ["Al", "1a", 0.6014, 0.0005, 0.8042], ["Al", "1a", 0.6952, 0.501, 0.6111], ["Al", "1a", 0.8003, 0.9997, 0.4081]]}}, "notes_on_the_results": {"notes": ["The crystal's structure is within 0.1 Å of space group C2.", "Another structure of this formula, one from Alexandria in space group Immm, lies 25 meV per atom below the crystal. That structure has a formation energy of −0.011 eV per atom and 16.3 Å³ per atom, and is listed with 5 atoms in its primitive cell. On its own mesh of k-points, that structure's gap is zero in r²SCAN.", "No lower state came from starting with parallel spins."]}, "run_times": {"relaxation_and_ground_state": ["The learned potential PET-MAD, first guess at the structure, which DFT may not use (10 atoms): 7 s on 4 vCPUs (AMD EPYC).", "r²SCAN single point (10 atoms, 75 k-points, spin-polarised): 29 s on 4 vCPUs (Intel Xeon).", "r²SCAN single point, 3 runs (10 atoms, 196 k-points, light settings): from 9 s (spin-polarised) to 11 s on 16 vCPUs (Intel Xeon), summing to 31 s.", "r²SCAN relaxation, 3 runs (10 atoms): from 24 s (280 k-points, 8 steps) to 35 s (594 k-points, 7 steps) on 16 vCPUs (Intel Xeon), summing to 92 s.", "r²SCAN single point with band energies (10 atoms, 320 k-points, bands at 762 k-points): 20 s on 16 vCPUs (Intel Xeon).", "Together these used 41 vCPU-minutes."]}}